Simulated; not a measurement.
{"step": "CH2CH2I* → CH2CHI* + H*", "face": "Ir(111)", "about": "Part of a network of reactions for the thermal atomic layer deposition of Ir on itself. The slab was cut from the crystal at rev-vdW-DF2's lattice (a = 3.859 Å), and is 11.1 Å thick, with its lowest 67% of atoms held. In rev-vdW-DF2's tests of this slab with Cl, CO and an adatom, a finer k-mesh than the energies' moved an energy of adsorption by up to 0.02 eV (1.0%), a wider cell (where the site was the same) by 0.05 eV (2.3%), and more held layers by 0.06 eV (2.9%), where the percentages are of those energies' mean size.", "method": "Plane-wave PAW DFT in our DFT code. rev-vdW-DF2 made the structures and vibrations, from starts that learned potentials proposed, and r²SCAN+rVV10, optB88-vdW and RPBE are single points on those structures. optB88-vdW is close kin to rev-vdW-DF2, so their agreement shows little, and RPBE has no dispersion, so it binds large fragments too weakly. A star marks what is adsorbed. Each fragment is alone in its cell on a clean face, where a film that grows is crowded and rough. Energies are electronic, with no zero-point energy unless they say so. The slab is Ir96, with its lowest 64 atoms held, in a cell of 1.03 nm² by 27.5 Å, with a dipole correction. Its k-mesh is 2×2 shifted for structures and 3×3 shifted for energies, which are extrapolated from a Gaussian smearing of 0.2 eV. Each energy had a search for lower electronic states. rev-vdW-DF2's also tested for a magnet, and the other methods have spin only where it found one. Wavenumbers are with the slab held still, so by the reduced mass the stretch of a bond to one of its atoms is too low, by up to about half where that atom is much the lighter. Reactants and products are each at their lowest found, and apart, from runs that aren't among those timed here. Atoms count as bonded within 1.22 times the sum of their covalent radii plus 0.1 Å, and hollows of different stacking aren't told apart.", "search": "The learned potential PET-MAD began 18 scans and 40 guesses with the bonds half made, and refined the lowest, which it also tried at 24 other places. Another learned potential climbed from 32 copies of the lowest tops. DFT tried 2 of the lowest paths, and a lower one may exist. Moves between sites and conformers are taken to be faster than the step. One calculator jumped between all these structures, which is the likely cause of any warning on its trajectory's energy.", "known_errors": ["Against 15 barriers of small molecules on Ru, Rh, Ir and NiAl, derived from measurements (three are those of functionals that match molecular beams, one of them RPBE), the mean absolute error was 0.41 eV (46% of the mean size) in rev-vdW-DF2, 0.50 (55%) in r²SCAN+rVV10, 0.35 (39%) in optB88-vdW and 0.16 (18%) in RPBE. On average rev-vdW-DF2 put the 7 from the gas 0.56 eV (77%) too low, the 5 splittings on the surface 0.29 eV (31%) too low and the 3 recombinations 0.28 eV (22%) too high. In rev-vdW-DF2, 29 differences between them of over 0.2 eV (0.87 on average) were 58% off, and 86% had the right sign. So rev-vdW-DF2 missed our pass mark (0.2 eV and 25%, with differences under 50% off and 85% right in sign). RPBE met it. Trends between faces are barely tested. No measured case had a halogen, a precursor or a large ligand, or was on Mo or a silicide.", "A random 162 steps were searched again on PET-MAD alone, about three times as hard and from another seed. In rev-vdW-DF2 its top was over 0.1 eV lower (about 14% of a typical barrier) in 24, and that much higher in 11. Only 10 of the lower ones were converged saddles that lead to the products, and those were at most 0.5 eV lower.", "As a test of the program alone, VASP made r²SCAN+rVV10 single points on the same structures for 1099 steps of smaller fragments without spin. Its barriers differed from our DFT code's by a mean 0.004 eV (0.6% of their mean size), and by at most 0.03."], "outcome": "The top is a saddle that was converged on DFT's forces, with a negative curvature along its mode. DFT relaxations from its two sides gave the structures before and after it. Those could stop at 0.05 eV/Å, so either may be a shelf and no true minimum.", "top_above_the_reactants_eV": {"rev-vdW-DF2": 1.22, "r²SCAN+rVV10": 1.28, "optB88-vdW": 1.27, "RPBE": 1.35, "range": "0.13 eV, 10% of their mean size (0.06 eV without RPBE)"}, "reaction_energy_eV": {"rev-vdW-DF2": 0.07, "r²SCAN+rVV10": 0.01, "optB88-vdW": 0.13, "RPBE": 0.19, "range": "0.18 eV, of values near zero (0.12 eV without RPBE)", "signs": "too near zero to tell"}, "rates": {"about": "By transition-state theory, at kT/h over the highest in free energy of the top and the two sides, with no tunnelling, diffusion or count of equivalent paths. Where two fragments meet, a constant is per site, and is to be multiplied by both coverages. The adsorbate's atoms vibrate harmonically on a rigid slab, with imaginary modes and those under 50 cm⁻¹ raised to that, which understates the entropy of what is loosely bound.", "°C": [200, 300, 400], "forward": {"rev-vdW-DF2_zero_point_change_to_the_top_eV": -0.19, "rev-vdW-DF2_prefactor_over_the_top_at_300_°C_per_s": "1.2e+13", "log10_rate_constant_per_s": {"rev-vdW-DF2": [2.1, 4.1, 5.5], "r²SCAN+rVV10": [1.5, 3.6, 5.1], "optB88-vdW": [1.5, 3.6, 5.1], "RPBE": [0.7, 2.9, 4.5], "range": [1.4, 1.2, 1.0], "range_without_RPBE": [0.6, 0.5, 0.4]}}, "backward": {"rev-vdW-DF2_zero_point_change_to_the_top_eV": -0.07, "rev-vdW-DF2_prefactor_over_the_top_at_300_°C_per_s": "1.2e+13", "log10_rate_constant_per_s": {"rev-vdW-DF2": [1.6, 3.6, 5.1], "r²SCAN+rVV10": [0.3, 2.6, 4.2], "optB88-vdW": [1.7, 3.7, 5.2], "RPBE": [1.5, 3.6, 5.0], "range": [1.4, 1.1, 1.0], "range_without_RPBE": [1.4, 1.1, 1.0]}}}, "in_rev-vdW-DF2": {"apart": {"CH2CH2I*": "C to 1 Ir; I to 1 Ir", "CH2CHI*": "C to 1 Ir (×2); I to 1 Ir", "H*": "H to 1 Ir"}, "along_the_path": {"before": {"eV_against_the_top_on_the_structures_mesh": -1.21, "parting_C4–H6_Å": 1.1, "bonded": "C to 1 Ir; I to 1 Ir"}, "top": {"eV_against_the_top_on_the_structures_mesh": 0.0, "parting_C4–H6_Å": 1.86, "bonded": "C to 1 Ir; H to 1 Ir; I to 1 Ir"}, "after": {"eV_against_the_top_on_the_structures_mesh": -1.05, "parting_C4–H6_Å": 2.72, "bonded": "C to 1 Ir (×2); H to 1 Ir; I to 1 Ir"}}, "at_the_top": {"bonds_to_the_slab_Å": {"C1–Ir(s)": [2.26], "H6–Ir(s)": [1.64], "I7–Ir(s)": [2.67]}, "own_bonds_Å": {"C1–H2": 1.1, "C1–H3": 1.1, "C1–C4": 1.41, "C4–H5": 1.09, "C4–I7": 2.11}, "bader_charge_e": 0.17, "bader_charges_e": {"C1": -0.08, "H2": 0.06, "H3": 0.08, "C4": -0.25, "H5": 0.1, "H6": -0.06, "I7": 0.34}, "work_function_eV": {"clean": 5.75, "with_it": 4.6}, "d_band_centre_of_the_bonded_atoms_when_clean_eV": -2.13, "largest_move_of_a_slab_atom_Å": 0.1, "wavenumbers_cm-1": "529i 37 62 102 134 272 293 333 491 509 614 689 876 987 1140 1197 1384 1799 2960 3042 3089", "structure_Å": "C1 0.00 0.00 2.35; H2 1.00 0.35 2.62; H3 -0.12 -1.09 2.44; C4 -1.04 0.79 2.86; H5 -0.93 1.63 3.54; H6 -1.35 2.20 1.68; I7 -3.01 0.04 2.72; Ir(s) -0.11 -0.09 0.09; Ir(s) -1.49 2.30 0.05; Ir(s) -2.90 -0.10 0.05"}}, "run_times": ["a search for a fragment's poses with the learned potential PET-MAD (103 atoms): 486 s on 16 vCPUs (AMD EPYC).", "a search for a step's saddles with the learned potential PET-MAD (103 atoms): 1,338 s on 16 vCPUs (AMD EPYC).", "rev-vdW-DF2 search for a saddle and its ends in our DFT code, with the learned potential PET-MAD choosing the steps (103 atoms): 1,322 s on 16 vCPUs (AMD EPYC).", "rev-vdW-DF2 relaxation of a slab in our DFT code (96 atoms): 58 s on 16 vCPUs (AMD EPYC).", "rev-vdW-DF2 single point on a slab in our DFT code, with a search for lower electronic states, 3 runs (96 to 103 atoms): 30 to 824 s each on 16 vCPUs (AMD EPYC).", "r²SCAN+rVV10 single point on a slab in our DFT code, with a search for lower electronic states, 2 runs (96 to 103 atoms): 206 to 471 s each on 16 vCPUs (AMD EPYC).", "optB88-vdW single point on a slab in our DFT code, with a search for lower electronic states, 2 runs (96 to 103 atoms): 52 to 119 s each on 16 vCPUs (AMD EPYC).", "RPBE single point on a slab in our DFT code, with a search for lower electronic states, 2 runs (96 to 103 atoms): 39 to 92 s each on 16 vCPUs (AMD EPYC).", "searches for saddles and their ends with a learned potential, and not DFT (103 atoms): 20 s on one shared H100.", "rev-vdW-DF2 force constants of an adsorbate by finite differences in our DFT code, 2 runs (103 atoms): 701 to 775 s each on 16 vCPUs (AMD EPYC)."]}